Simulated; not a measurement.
{"formula": "YPt2Au", "space_group": "I-4m2", "property": "Bader charges", "method": {"name": "r²SCAN, with Bader's analysis of the density", "program": "our DFT code", "known_error": "In our tests on over 100 crystals, our DFT code's and VASP's mean charges of an element differed by 0.01 e in the median, and by about 0.3 e at most, in perchlorates, where our DFT code's match a calculation with all the electrons."}, "notes": ["Sites are numbered by element in the order of the structure's list, and are given only where an element's atoms differ by 0.05 e or more.", "A Bader charge is not an oxidation state: in a salt it's usually smaller, and in an alloy it also counts how the atoms share the space.", "Our own script averages the atoms' charges, and gives any maximum of the density on a bond between two like atoms of a non-metal or metalloid to those atoms.", "Electrons between the atoms, as in an electride, count as an atom's unless the density has a maximum there.", "The values leave out spin–orbit coupling."], "structure": {"cell": {"a": 4.075, "c": 8.685}, "sites": [["Y", "2a", 0, 0, 0], ["Pt", "2b", 0, 0, 0.5], ["Pt", "2c", 0, 0.5, 0.25], ["Au", "2d", 0, 0.5, 0.75]], "relaxed_in": "r²SCAN", "starting_structure": "a calculated one from the Alexandria database"}, "values": {"mean_charges_e": {"Y": 1.81, "Pt": -0.67, "Au": -0.46}, "charges_of_unlike_sites_e": {"Pt1": -0.7, "Pt2": -0.65}, "mean_basin_volumes_Å3": {"Y": 12.7, "Pt": 20.1, "Au": 19.3}}, "ground_state": {"method": "r²SCAN", "program": "our DFT code", "energy_above_hull_meV_per_atom": 70, "magnetic_order": "none"}, "run_times": {"this_property": ["Our DFT code, r²SCAN single point with Bader charges (4 atoms, 3,200 k-points): 45 s on 4 vCPUs (Intel Xeon)."]}}